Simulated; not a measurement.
{"film": "amorphous In–Ga–Zn oxide (In:Ga:Zn = 3:1:2)", "defect": "one added H", "method": "Plane-wave PAW DFT in VASP 6.6.1, with the potentials In_d, Ga_d_GW, Zn, O and H, at 450 eV, in a periodic amorphous cell of about 72 metal atoms, made self-consistent at the one k-point (¼, ¼, ¼). Each run begins with a rough one in PBEsol, which in a charged cell gives a BRMIX warning, as it starts from neutral atoms. Every run is a single point at a structure that r²SCAN relaxed in our DFT code, in a cell that a learned potential had quenched. A defect's structure is a minimum from a search about one site. It needn't be the lowest there, nor its charge the stable one. The cell has one defect for about 100 O, and a uniform background cancels any charge. Its O are matched to the perfect film's by the least movement, which also names any vacant site, and a distance from the defect is from the nearest of that site and its H. r²SCAN and LAK are meta-GGAs, and HSE06 is a screened hybrid. A shift is a core electron's binding energy, as XPS sees it, less its element's mean in the perfect cell. An initial-state shift has no hole, and is that of the depth of r²SCAN's 1s level, for the metals too. A shift with the hole comes from the cost in total energy of taking an electron from one atom's O 1s, In 3d, Ga 2p or Zn 2p shell and out of the cell, while the valence electrons relax, without spin, and the atoms and the other core electrons are held. That cost less the 1s level's depth is set against its mean over eight O, or two atoms of that metal, drawn at random from the perfect cell, and the difference is added to the initial-state shift. A defect's cell is aligned with the perfect one on the levels of the half of the atoms that lie furthest from the defect. The atoms described are any hydroxyl's O, the nearest metal to any H on metal and, where electrons are trapped, the nearby metal or pair of metals whose spheres gain most s electrons in r²SCAN. Beside an H, those must also match the metals that hold the electrons in our DFT code. If that leaves no O or no metal, the most changed one is added, which is that within 4 Å whose 1s level the defect moves most, up or down. In, Ga and Zn count as bonded to O within 2.65, 2.35 and 2.5 Å, and to H within 2.45, 2.2 and 2.25, and H to O within 1.3.", "film's_making": "The film is modelled by 7 cubic, periodic and stoichiometric cells of 168 atoms, with no surface and no hydrogen of their own. A learned potential cooled each from a melt, at 10 K/ps from 1,900 to 700 K, at no pressure. 1 more of this film's cells was dropped for beginning to crystallise. r²SCAN relaxed the cells to zero pressure, though a cube keeps a shear stress of about 1 GPa, and aged them: it put a vacancy (neutral, and +2) or a proton at each O, or a hydride beside each metal atom, relaxed, undid that and relaxed again, and kept any form that was over 0.04 eV lower with no O–O or metal–metal bond. A wider search can still find lower ones. A sputtered or ALD film isn't made so, and its structure may differ.", "known_errors": "An initial-state shift can have the wrong sign beside a defect: in our first 450 or so defects, r²SCAN's hole added 0.4 to 1.0 eV at a hydroxyl, and took 0.3 to 1.0 eV from a metal with trapped electrons, 0.2 ± 0.1 from a hydride's metal and 0.1 ± 0.2 from an O beside a vacancy. Beside a charged defect that was alone, with no free carriers, the shifts would be roughly 0.2 eV higher for each positive charge and lower for each negative one, which can be 100% of them, and that isn't added. The few drawn atoms leave the zero of the shifts with a hole unsure by about 0.04 eV, or 8% of a shift of 0.5 eV. In five defects' cells, a cutoff of 600 eV or four k-points moved r²SCAN's shifts by at most 0.01 eV, or 2% of their mean size. Between gases, such shifts were within about 5% of those of PySCF with all electrons, though each metal had only two or three gases. No larger cell was tried, and no second code has repeated a film.", "lab_check": "Against hydroxyls' measured O 1s shifts in eight crystalline hydroxides and oxyhydroxides, r²SCAN's were 14% (0.16 eV) off on average, mostly too small, which passes our bar of 25%. LAK's and HSE06's were 12% off. In amorphous InGaZnO₄, ZnGa₂O₄ and ZnAl₂O₄, seven separations of O 1s from a metal's line, less the same in that metal's own oxide, were 92% (0.23 eV) off in r²SCAN, which misses that bar, though the sources themselves scatter by 0.1 to 0.3 eV. The shifts of metal–metal bonds in GaSe and InSe had the right sign and were 33% too small, but are too few for a test. No shift at a vacancy or a hydride was checked.", "series": "XPS shifts: added H atoms in amorphous In–Ga–Zn oxide (In:Ga:Zn = 3:1:2)", "cell": {"name": "cell 1, site 154", "atoms_with_no_defect": "In36 Ga12 Zn24 O96", "side_Å": 12.97, "film's_density_g/cm³": 6.19}, "charge": "−1", "hydrogen_is": "H on metal", "atoms_within_4_Å_of_the_defect_or_described_below,_by_their_numbers_in_this_cell,_xyz_in_Å": "H 168: 0.00 0.00 0.00; In 17: -0.30 -1.67 0.05; Ga 47: 1.54 0.95 0.50; O 89: 0.23 2.08 -0.22; O 154: -1.43 -0.81 2.03; O 98: 2.57 -0.58 0.18; O 162: 1.04 0.97 2.33; O 92: 0.75 -1.72 -2.03; Zn 68: -2.45 0.68 1.39; Ga 39: -0.22 2.30 -1.99; O 105: -2.99 0.62 -0.42; Ga 41: 0.05 -0.43 3.16; O 112: -2.06 -2.20 -1.19; O 96: 0.94 -2.13 2.33; O 81: -0.51 0.92 -3.13; O 128: -1.87 2.53 1.71; O 80: 3.02 1.97 -0.15; Zn 58: 2.66 -2.14 1.27; Ga 45: -1.12 3.53 0.28; O 110: -0.55 -3.65 0.55; In 6: 1.17 -0.28 -3.62; O 106: -1.79 3.18 -1.49; Zn 57: -0.94 -2.70 -2.76", "about_this_form": ["This form came from a search for H on metal, which usually isn't the lowest at this charge: in r²SCAN a hydroxyl beside a metal–metal bond is often lower."], "atoms": [{"line": "O 1s of atom 89", "is": "the most changed O within 4 Å", "neighbours_(and_how_many_O_each_metal_has)": "Ga at 1.84 Å (4 O), Ga at 1.87 Å (4 O), Ga at 2.04 Å (5 O); H at 2.11 Å", "from_the_defect_Å": 2.11, "in_the_perfect_film": "Ga at 1.85 Å (4 O), Ga at 1.87 Å (4 O), In at 2.22 Å (5 O)", "moved_from_there_Å": 1.26, "initial-state_shift_in_r²SCAN_eV": -0.3, "of_which_the_change_from_the_perfect_film_eV": -0.77, "shift_with_the_hole_eV": {"r²SCAN": -0.06, "LAK": -0.09, "HSE06": -0.08}}, {"line": "In 3d of atom 17", "is": "the nearest metal to an H on metal", "neighbours": "O at 2.05, 2.22, 2.33, 2.44 and 2.63 Å; H at 1.70 Å; nearest metal Zn at 3.05 Å", "from_the_defect_Å": 1.7, "in_the_perfect_film": "O at 2.14, 2.17, 2.19, 2.22 and 2.24 Å; nearest metal Zn at 3.02 Å", "moved_from_there_Å": 0.55, "initial-state_shift_in_r²SCAN_eV": 0.45, "of_which_the_change_from_the_perfect_film_eV": -0.33, "shift_with_the_hole_eV": {"r²SCAN": 0.19, "LAK": 0.21, "HSE06": 0.16}}], "other_atoms_within_4_Å": {"columns": "the atom (and its neighbours), its distance from the defect in Å, its initial-state shift in r²SCAN, and the change in that from the perfect film, in eV", "rows": ["Ga 47 (4 O and 1 H, was 4 O) 1.88 0.03 0.00", "O 154 (InGaZn2) 2.61 0.21 -0.55", "O 98 (InGaZn) 2.64 -0.35 -0.18", "O 162 (InGa2) 2.73 0.19 -0.18", "O 92 (In3Zn) 2.76 -0.20 -0.30", "Zn 68 (4 O) 2.90 -0.16 -0.18", "Ga 39 (4 O) 3.05 -0.02 -0.33", "O 105 (In2Zn) 3.08 -0.74 -0.19", "Ga 41 (5 O) 3.19 0.22 -0.14", "O 112 (In3Zn) 3.24 0.17 -0.06", "O 96 (In2GaZn2, was InGaZn2) 3.29 -0.21 -0.07", "O 81 (In2Ga) 3.30 0.45 0.12", "O 128 (InGaZn2) 3.58 0.24 -0.23", "O 80 (In2GaZn) 3.61 -0.20 -0.32", "Zn 58 (4 O) 3.64 -0.26 0.06", "Ga 45 (5 O, was 4 O) 3.71 0.05 -0.31", "O 110 (In2Zn2) 3.73 0.05 0.15", "In 6 (5 O) 3.81 -0.19 0.04", "O 106 (InGa2) 3.94 0.09 -0.46", "Zn 57 (5 O) 3.97 -0.23 -0.02"]}, "initial-state_shifts_in_r²SCAN_of_the_cell's_96_O": {"mean_change_from_the_perfect_film_of_the_13_within_4_Å_eV": -0.23, "greatest_eV": {"here": 0.82, "at_the_same_sites_in_the_perfect_film": 0.81}, "number_over_+0.8_eV": {"here": 1, "at_the_same_sites_in_the_perfect_film": 1}}, "rough_addition_to_the_shifts_beside_the_defect_if_it_were_alone,_with_no_background_or_free_carriers,_as_a_point_charge_in_the_film's_calculated_static_permittivity_eV": -0.18, "mean_seconds_for_one_hole_on_16_vCPUs,_with_the_last_two_starting_from_r²SCAN's_orbitals": {"the start in PBEsol": 280, "r²SCAN": 378, "LAK": 484, "HSE06": 2876}, "run_times": ["r²SCAN ground state, with core levels and field gradients, in VASP, 2 runs (168 to 169 atoms): 529 to 745 s each on 16 vCPUs (AMD EPYC).", "single points with a core hole in r²SCAN, then LAK, then HSE06, in VASP, 2 runs (169 atoms): 3,958 to 4,079 s each on 16 vCPUs (AMD EPYC, Intel Xeon).", "LAK ground state, with core levels and field gradients, in VASP (169 atoms): 613 s on 16 vCPUs (Intel Xeon).", "HSE06 ground state, with core levels and field gradients, in VASP (169 atoms): 2,840 s on 16 vCPUs (Intel Xeon)."]}